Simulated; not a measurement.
{"material": "amorphous Si₅₀Al₂₅Ba₂₅ oxide", "family": "silicate glasses and oxynitrides", "design": {"base": "Si", "second": "Ba", "second_percent": 25, "third": "Al", "third_percent": 25, "fourth": null, "fourth_percent": 0, "nitrogen": 0}, "nominal_atomic_percent": {"Al": 9.52, "Ba": 9.52, "O": 61.9, "Si": 19.05}, "method": "One cell of this glass, which learned potentials quenched from the melt and DFT then relaxed. One cell's values scatter about the glass's. Springs kept the hot anions from pairing. So fast a quench leaves more disorder than a real glass has, and the composition may really crystallise or unmix. VASP then calculated the cells in r²SCAN+rVV10 at one k-point, without spin. A cell counts as relaxed if no force is over 0.15 eV/Å. A learned potential proposes how the ions follow a strain or a field, and directions in which it slides are pinned. That can leave one cell's modulus a fifth too high. The moduli are Voigt's averages, an upper bound. Neighbours are counted within 1.32 times the cation's usual distance to its three nearest anions, and their means are over the cations. The mean bond length averages each kind of bond's median. The formation energy is from the elements' crystals and molecules, whose runs had their own cutoff and k-meshes, with no correction. The electrons' responses are plain r²SCAN's. The spectrum is of independent electrons on a finer mesh, with the empty bands raised by HSE06's shift. Tauc's line is fitted where α is 30,000 to 200,000 per cm, and no gap is given where it ends well below the cells' lowest transitions. The index is at 633 nm, from ε∞ in a finite field, with that spectrum's dispersion.", "check_against_measurements": {"summary": "Against measurements on dense films and bulk glasses of oxides and oxynitrides, this method's mean error, and its root-mean-square error in a change, were: density 1% low and 5% (45 cases); Young's modulus 18% low and 21% (29 cases); index 1% high and 3% (34 cases); dielectric constant κ 3% low and 37% (76 cases); Tauc gap 13% low and 23% (31 cases, and 1 with no value). Over amorphous materials of all sorts, they were 1% high and 2% for 50 bond lengths, and 1% high and 13% for 53 coordination numbers. No formation energy or thermal conductivity was compared.", "properties": {"density": {"bar": "met", "least_change_taken_as_resolved": "12%"}, "Young's modulus": {"bar": "missed, with an error in a change of 21% (23% among films), against a bar of 11% and 64% for predicting no change", "least_change_taken_as_resolved": "26%"}, "refractive index": {"bar": "missed, with an error in a change of 4.1% among films, against a bar of 3.5% and 19% for predicting no change", "least_change_taken_as_resolved": "7%"}, "dielectric constant κ": {"bar": "missed, with an error in a change of 37% (45% among films), against a bar of 15% and 90% for predicting no change", "least_change_taken_as_resolved": "45%"}, "Tauc gap": {"bar": "missed, with an error in a change of 23%, against a bar of 9% and 39% for predicting no change", "least_change_taken_as_resolved": "26%"}, "mean bond length": {"bar": "missed, with an error in a change of 2.7% among films, against a bar of 2% and 22% for predicting no change", "least_change_taken_as_resolved": "4%"}, "mean coordination number": {"bar": "missed, with an error in a change of 13% (15% among films), against a bar of 10% and 69% for predicting no change", "least_change_taken_as_resolved": "17%"}}}, "atoms_in_the_cell": {"Al": 10, "Ba": 10, "O": 63, "Si": 19}, "density_g_per_cm3": 3.525, "youngs_modulus_gpa": 78.248, "mean_coordination": 4.974, "mean_bond_length_angstrom": 2.12, "formation_energy_ev_per_atom": -3.166, "static_dielectric_constant": 7.84, "refractive_index": 1.622, "tauc_gap_ev": 5.8, "bulk_modulus_gpa": 49.66, "shear_modulus_gpa": 31.618, "electronic_dielectric_constant": 2.59, "hse06_gap_between_levels_at_gamma_ev": 4.782, "failures": [], "structure_from_the_learned_potential": {"cubic_cell_side_angstrom": 11.472, "positions_angstrom": {"Al": [[9.217, 10.981, 6.194], [1.89, 6.052, 11.119], [11.388, 4.182, 2.919], [3.679, 7.115, 7.401], [10.321, 9.686, 9.657], [0.582, 0.451, 8.124], [6.398, 11.324, 1.268], [8.772, 11.281, 2.691], [0.234, 8.344, 0.518], [2.972, 4.497, 3.134]], "Ba": [[4.11, 10.524, 5.581], [2.12, 3.874, 8.215], [10.271, 6.908, 6.715], [6.808, 2.735, 7.424], [1.098, 0.138, 2.449], [9.585, 1.172, 11.252], [1.409, 7.735, 3.655], [7.911, 8.381, 0.885], [10.236, 5.014, 10.832], [6.277, 3.842, 2.577]], "O": [[8.353, 9.613, 3.271], [2.36, 8.065, 7.95], [10.558, 3.154, 4.095], [8.609, 10.181, 9.524], [10.911, 11.1, 6.527], [1.357, 4.96, 3.52], [5.937, 3.281, 10.141], [1.987, 1.759, 0.049], [10.246, 8.717, 11.131], [9.432, 2.985, 9.206], [1.926, 4.297, 11.063], [8.71, 0.332, 4.724], [7.078, 7.014, 7.425], [3.46, 6.694, 11.391], [6.975, 7.909, 4.878], [0.41, 8.626, 5.878], [5.392, 10.361, 2.337], [4.77, 6.376, 8.587], [5.973, 10.246, 11.238], [2.549, 10.973, 10.812], [7.822, 2.769, 4.559], [4.028, 4.05, 4.437], [4.84, 8.049, 6.438], [11.132, 11.216, 9.482], [0.007, 2.096, 7.645], [11.21, 8.436, 8.682], [3.297, 9.278, 1.048], [2.889, 3.205, 1.95], [8.916, 5.07, 4.797], [0.283, 3.31, 1.389], [6.074, 0.965, 5.412], [5.969, 1.454, 0.612], [5.715, 5.65, 5.632], [1.25, 6.335, 9.488], [11.011, 4.686, 7.964], [7.661, 6.074, 2.578], [1.993, 1.328, 8.926], [4.082, 9.09, 9.856], [5.712, 5.389, 0.333], [8.138, 0.195, 7.412], [4.507, 3.625, 6.997], [4.294, 1.324, 10.026], [4.006, 5.658, 2.308], [10.221, 5.428, 2.504], [0.535, 9.252, 1.894], [3.78, 8.744, 3.592], [6.134, 10.221, 8.563], [7.172, 0.881, 2.874], [0.609, 6.639, 0.655], [1.579, 10.641, 4.72], [8.094, 10.926, 1.054], [9.332, 3.179, 6.553], [6.969, 0.964, 9.612], [9.447, 7.424, 4.097], [3.15, 5.775, 6.371], [7.966, 4.035, 0.229], [10.216, 0.577, 2.202], [7.151, 5.514, 9.582], [1.577, 8.654, 10.545], [5.302, 7.78, 1.499], [6.462, 7.985, 9.891], [1.694, 10.74, 7.309], [8.901, 9.277, 5.909]], "Si": [[5.659, 9.429, 9.921], [10.342, 3.209, 7.899], [1.795, 3.193, 0.773], [6.738, 4.534, 10.843], [9.269, 3.473, 4.962], [0.785, 10.187, 6.058], [8.401, 8.636, 4.523], [6.148, 7.174, 6.042], [4.329, 4.734, 5.872], [7.315, 1.16, 4.465], [2.975, 9.454, 10.969], [7.519, 11.084, 8.768], [1.222, 7.897, 9.038], [9.001, 5.982, 3.397], [4.464, 9.059, 2.205], [4.581, 6.39, 1.007], [5.781, 1.69, 10.526], [6.305, 6.722, 8.859], [2.718, 0.99, 10.279]]}}, "structure_relaxed_by_dft": {"cubic_cell_side_angstrom": 11.447, "positions_angstrom": {"Al": [[9.194, 10.983, 6.2], [1.912, 6.026, 11.066], [11.357, 4.181, 2.882], [3.681, 7.081, 7.373], [10.298, 9.649, 9.649], [0.566, 0.428, 8.109], [6.395, 11.308, 1.293], [8.775, 11.263, 2.695], [0.232, 8.285, 0.513], [2.978, 4.447, 3.089]], "Ba": [[4.096, 10.488, 5.559], [2.091, 3.849, 8.156], [10.127, 6.904, 6.777], [6.807, 2.749, 7.435], [1.132, 0.091, 2.404], [9.596, 1.213, 11.25], [1.368, 7.693, 3.68], [7.899, 8.362, 0.881], [10.222, 5.041, 10.789], [6.303, 3.85, 2.563]], "O": [[8.357, 9.601, 3.263], [2.376, 8.051, 7.916], [10.529, 3.169, 4.072], [8.591, 10.14, 9.5], [10.889, 11.087, 6.537], [1.369, 4.919, 3.477], [5.94, 3.286, 10.13], [1.876, 1.739, 11.447], [10.219, 8.614, 11.083], [9.331, 2.976, 9.186], [1.95, 4.276, 11.007], [8.705, 0.342, 4.717], [7.086, 6.992, 7.386], [3.474, 6.682, 11.338], [6.966, 7.895, 4.847], [0.35, 8.591, 5.878], [5.353, 10.348, 2.34], [4.782, 6.344, 8.552], [5.97, 10.225, 11.229], [2.549, 10.946, 10.812], [7.796, 2.761, 4.551], [4.028, 4.009, 4.398], [4.839, 8.019, 6.418], [11.12, 11.175, 9.493], [11.419, 2.083, 7.682], [11.185, 8.424, 8.649], [3.26, 9.238, 1.064], [2.845, 3.143, 1.921], [8.872, 5.07, 4.787], [0.237, 3.337, 1.33], [6.063, 0.938, 5.427], [5.968, 1.465, 0.641], [5.719, 5.621, 5.591], [1.26, 6.318, 9.443], [10.95, 4.68, 7.999], [7.651, 6.112, 2.57], [2.005, 1.297, 8.866], [4.075, 9.058, 9.846], [5.752, 5.419, 0.302], [8.127, 0.225, 7.417], [4.5, 3.608, 6.971], [4.266, 1.35, 10.055], [4.025, 5.586, 2.256], [10.212, 5.454, 2.511], [0.489, 9.206, 1.893], [3.754, 8.696, 3.602], [6.114, 10.206, 8.548], [7.151, 0.857, 2.878], [0.643, 6.595, 0.649], [1.554, 10.595, 4.703], [8.093, 10.915, 1.056], [9.313, 3.179, 6.536], [6.94, 0.959, 9.613], [9.447, 7.423, 4.13], [3.154, 5.76, 6.32], [7.982, 4.034, 0.24], [10.227, 0.586, 2.216], [7.191, 5.501, 9.536], [1.563, 8.628, 10.516], [5.287, 7.766, 1.506], [6.463, 7.965, 9.862], [1.683, 10.686, 7.298], [8.854, 9.285, 5.922]], "Si": [[5.652, 9.408, 9.912], [10.281, 3.201, 7.907], [1.756, 3.176, 0.735], [6.764, 4.534, 10.809], [9.239, 3.475, 4.947], [0.764, 10.144, 6.047], [8.392, 8.636, 4.523], [6.141, 7.147, 6.004], [4.329, 4.706, 5.829], [7.295, 1.151, 4.467], [2.962, 9.421, 10.953], [7.502, 11.066, 8.765], [1.225, 7.883, 8.994], [8.986, 5.999, 3.402], [4.438, 9.031, 2.215], [4.595, 6.373, 0.982], [5.766, 1.698, 10.529], [6.315, 6.702, 8.826], [2.69, 0.98, 10.246]]}}, "run_times": ["melt and quench on the learned potential PET-MAD-S 1.6 (with VASP's single points, to correct its pressure), 6 runs (97 to 102 atoms): 4,496 to 7,719 s each on 4 vCPUs (AMD EPYC, Intel Xeon).", "r²SCAN+rVV10 relaxation in VASP, 6 runs (97 to 102 atoms): 441 to 1,443 s each on 16 vCPUs (AMD EPYC, Intel Xeon).", "r²SCAN response to a field in VASP, 4 runs (97 to 102 atoms): 1,110 to 2,226 s each on 16 vCPUs (AMD EPYC, Intel Xeon).", "r²SCAN+rVV10 force constants in VASP, 4 runs (97 to 102 atoms): 794 to 962 s each on 16 vCPUs (AMD EPYC, Intel Xeon).", "r²SCAN+rVV10 elastic constants in VASP, 6 runs (97 to 102 atoms): 718 to 1,782 s each on 16 vCPUs (AMD EPYC, Intel Xeon).", "HSE06 levels in VASP, 4 runs (97 to 102 atoms): 225 to 947 s each on 16 vCPUs (AMD EPYC, Intel Xeon).", "r²SCAN optical spectrum in VASP, 4 runs (97 to 102 atoms): 582 to 999 s each on 16 vCPUs (AMD EPYC).", "r²SCAN response to a field in VASP (again, by damped steps, as the Born charges had missed their sum rule) (97 atoms): 2,444 s on 16 vCPUs (AMD EPYC)."]}